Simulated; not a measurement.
{"material": "ErH₂ on SiGe(110)", "family": "metallic compounds on silicon and germanium", "design": {"semiconductor": "SiGe", "face": "(110)", "contact": "ErH2"}, "name": "ErH₂ on SiGe(110)", "semiconductor": "SiGe", "semiconductor_face": "(110)", "contact": "ErH2", "contact_structure": "relaxed from COD 9009012", "contact_space_group": "Fm-3m", "spin": "none, so any magnetic order is left out", "terminating_element": null, "segregated_element": null, "method": "Periodic cells of alternating semiconductor and contact, each with two interfaces and its own orientation of the contact, which takes the strain. The learned potential PET-MAD chose each cell's endings and arrangement. Our DFT code then relaxed all but the semiconductor's middle in r²SCAN (PAW, 480 eV). A barrier joins r²SCAN's Fermi level to the bulk's HSE06 band edges through the electrostatic potential in that middle, with spin–orbit coupling in the valence edge. It and the interface energy are means of the cell's two interfaces. The interface energy is against the bulk semiconductor and the strained contact, whose strain energy is the learned potential's, at the chemical potentials given, which are in the middle of any range that is left free, and against the pure element for any added atoms. That with no reservoir has each cell at the potentials that favour it least, of those that the two crystals allow. A relaxation has settled once its forces are under 0.12 eV/Å and the next step promises under 0.03 eV, or once they are under 0.35 eV/Å and two steps have gained under 0.03 eV.", "check_against_measurements": {"summary": "This method failed its comparison with measurements on such contacts. Against published barriers of 12 compound contacts on Si and Ge, half of them sputtered nitrides and most with one reading, it was 0.30 eV off (root mean square). The difference between two contacts was 0.36 eV off, which is worse than the 0.26 eV of predicting none, and had the right sign in only 7 of 18 pairs that differ by 0.2 eV or more. Three of the nitrides, including the worst miss, had an amorphous layer at the interface, which the calculation lacks, but it fails without them too. SiGe and interface energies are unchecked. So these values are this method's, and aren't known to be a real contact's.", "properties": {}}, "known_limit": "Where our DFT code holds a lanthanide's 4f shell in the core, it uses pslibrary's PAW files with an added f projector. That projector was set by agreement with VASP, so a repeat in VASP isn't wholly independent.", "notes": ["with one cell, the barrier is that of the arrangement found, and another search could give a different one", "the 4f electrons of Er are held in the core, as for a trivalent atom", "every interface is clean and at 0 K; the search lets the outer 3 to 4 Å of each crystal mix, which for a reactive metal can take up most or all of the contact, as that may be only 11 Å thick", "the search is short and can miss the lowest arrangement, and the barriers have no image lowering or band bending", "the k-mesh is shifted to leave out the zone's centre, so states at a band's very edge aren't sampled; a negative barrier means that the Fermi level lies in the band, and its size is rough", "VASP supplied the band edges' small steps from the k-mesh to the true extrema, and the spin–orbit shift", "the learned potential was given Y in place of Er", "SiGe is an ordered crystal, which stands for the alloy with equal parts"], "electron_barrier_eV": 0.58, "hole_barrier_eV": 0.46, "hse06_band_gap_eV": 1.03, "interface_energy_J_per_m2": 0.58, "interface_energy_with_no_reservoir_J_per_m2": 0.58, "values_are": "means over the cells", "cells_without_a_result": 0, "barrier_standard_error_eV": 0.14, "barrier_standard_error_is": "from the 0.14 eV by which such a contact's cells usually scatter", "chemical_potentials_against_the_elements_eV": {"Si": 0.01, "Ge": 0.01, "Er": -1.22, "H": -0.6}, "cells": [{"contact_face": "(111)", "contact_strains_percent": [2.9, -6.2], "area_angstrom2": 108.7, "formula": "H100Er50Ge65Si65", "electron_barrier_eV": 0.58, "hole_barrier_eV": 0.46, "interface_energy_J_per_m2": 0.58, "rough_electron_barriers_at_the_semiconductors_upper_and_lower_faces_from_the_field_in_its_middle_eV": [0.66, 0.49], "k_mesh": [4, 2, 1], "largest_force_eV_per_angstrom": 0.074, "relaxation_settled": true, "thickest_mixed_layer_angstrom": 0.0, "contact_atoms": 150, "contact_atoms_over_3.6_angstrom_from_the_semiconductors": 96, "structure_from_the_learned_potential": {"lattice_angstrom": [[3.921, 5.545, 0.0], [-11.762, 11.089, 0.0], [-2.92, -1.303, 40.601]], "species": ["H", "H", "H", "H", "H", "H", "H", "H", "H", "H", "H", "H", "H", "H", "H", "H", "H", "H", "H", "H", "H", "H", "H", "H", "H", "H", "H", "Er", "Er", "Er", "Er", "Er", "Er", "Er", "Er", "Er", "Er", "H", "H", "H", "Si", "Si", "Ge", "Si", "Ge", "Ge", "Ge", "Si", "Si", "Ge", "Ge", "Ge", "Si", "Si", "Ge", "Si", "Si", "Ge", "Ge", "Si", "Si", "Si", "Si", "Si", "Si", "Ge", "Ge", "Ge", "Ge", "Ge", "Si", "Si", "Si", "Si", "Si", "Ge", "Ge", "Ge", "Ge", "Ge", "Si", "Si", "Si", "Si", "Si", "Ge", "Ge", "Ge", "Ge", "Ge", "Si", "Si", "Si", "Si", "Si", "Ge", "Ge", "Ge", "Ge", "Ge", "Si", "Si", "Si", "Si", "Si", "Ge", "Ge", "Ge", "Ge", "Ge", "Si", "Si", "Si", "Si", "Si", "Ge", "Ge", "Ge", "Ge", "Ge", "Si", "Si", "Si", "Si", "Si", "Ge", "Ge", "Ge", "Ge", "Ge", "Si", "Si", "Si", "Si", "Si", "Ge", "Ge", "Ge", "Ge", "Ge", "Ge", "Ge", "Ge", "Ge", "Ge", "Si", "Si", "Si", "Si", "Si", "Ge", "Si", "Si", "Si", "Si", "Ge", "Si", "Ge", "Ge", "Ge", "Ge", "Ge", "Ge", "Si", "Si", "Ge", "Ge", "Si", "Si", "Si", "H", "H", "H", "Er", "Er", "Er", "Er", "Er", "Er", "Er", "Er", "Er", "Er", "H", "H", "H", "H", "H", "H", "H", "H", "H", "H", "H", "H", "H", "H", "H", "H", "H", "H", "H", "H", "H", "H", "H", "H", "H", "Er", "Er", "Er", "Er", "Er", "Er", "Er", "Er", "Er", "Er", "H", "H", "H", "H", "H", "H", "H", "H", "H", "H", "H", "H", "H", "H", "H", "H", "H", "H", "H", "H", "Er", "Er", "Er", "Er", "Er", "Er", "Er", "Er", "Er", "Er", "H", "H", "H", "H", "H", "H", "H", "H", "H", "H", "H", "H", "H", "H", "H", "H", "H", "H", "H", "H", "H", "H", "Er", "Er", "Er", "Er", "Er", "Er", "Er", "Er", "Er", "Er"], "cartesian_positions_angstrom": [[-10.919, 12.15, -21.438], [2.924, 5.785, -21.154], [-3.91, 11.013, -21.41], [0.783, 3.22, -16.568], [-2.762, 3.703, -16.499], [2.66, 5.833, -16.436], [-7.481, 13.716, -16.419], [-2.352, 9.818, -16.406], [-9.386, 10.864, -16.308], [-7.845, 7.569, -16.317], [-0.773, 6.5, -16.401], [-5.88, 10.334, -16.308], [-4.348, 7.051, -16.354], [-0.703, 1.936, -15.484], [-9.607, 12.82, -15.234], [-7.399, 15.956, -15.033], [-0.829, 4.552, -15.104], [-4.359, 5.122, -15.038], [-2.462, 7.628, -15.017], [1.101, 7.095, -15.03], [-6.134, 8.368, -14.951], [-4.066, 11.159, -14.933], [2.475, 3.951, -15.009], [-5.538, 14.435, -14.846], [-7.55, 11.626, -14.824], [-0.654, 8.534, -14.802], [-4.244, 9.048, -14.634], [-2.722, 3.785, -14.347], [0.654, 3.084, -14.348], [-7.601, 13.778, -14.237], [-2.299, 9.781, -14.199], [2.669, 5.9, -14.099], [-5.871, 10.32, -14.056], [-0.77, 6.573, -14.101], [-7.816, 7.528, -13.97], [-9.541, 11.0, -13.981], [-4.244, 7.016, -13.933], [-6.158, 6.254, -13.767], [-2.576, 5.72, -13.628], [0.543, 1.172, -13.469], [-1.934, 2.64, -11.927], [-9.593, 13.847, -11.901], [0.071, 4.321, -11.903], [-5.856, 13.684, -11.834], [-4.076, 4.152, -11.851], [-7.874, 9.743, -11.817], [-7.673, 15.354, -11.796], [-2.121, 8.213, -11.778], [-5.87, 8.354, -11.745], [-3.967, 9.89, -11.758], [1.996, 6.937, -9.872], [-9.745, 12.531, -9.86], [0.01, 5.554, -9.871], [-3.969, 5.476, -9.847], [-2.015, 6.873, -9.81], [-11.691, 11.127, -9.828], [-7.848, 11.063, -9.814], [-5.873, 6.947, -9.786], [-5.888, 12.46, -9.768], [-3.916, 11.118, -9.738], [-1.946, 2.774, -7.889], [-9.78, 13.891, -7.88], [-1.972, 8.278, -7.848], [-5.892, 13.868, -7.832], [-5.871, 8.325, -7.826], [0.011, 4.175, -7.886], [-7.823, 15.285, -7.851], [-3.933, 4.126, -7.864], [-7.843, 9.695, -7.839], [-3.905, 9.698, -7.814], [-7.847, 11.093, -5.884], [-3.922, 5.524, -5.896], [-3.916, 11.095, -5.869], [-11.756, 11.108, -5.88], [0.008, 5.54, -5.898], [-5.882, 12.474, -5.878], [-1.961, 6.912, -5.877], [-5.871, 6.926, -5.876], [-9.794, 12.498, -5.903], [1.964, 6.944, -5.902], [-5.881, 13.861, -3.921], [-1.96, 8.317, -3.921], [-5.881, 8.317, -3.921], [-9.802, 13.861, -3.921], [-1.96, 2.772, -3.921], [-7.841, 9.703, -3.921], [-3.921, 4.158, -3.921], [-3.921, 9.703, -3.921], [-7.841, 15.248, -3.921], [0.0, 4.158, -3.921], [-7.841, 11.089, -1.96], [-3.921, 5.545, -1.96], [-3.921, 11.089, -1.96], [0.0, 0.0, -1.96], [0.0, 5.545, -1.96], [-5.881, 12.475, -1.96], [-1.96, 6.931, -1.96], [-5.881, 6.931, -1.96], [-9.802, 12.475, -1.96], [1.96, 6.931, -1.96], [-5.881, 13.861, 0.0], [-1.96, 8.317, 0.0], [-5.881, 8.317, 0.0], [-9.802, 13.861, 0.0], [-1.96, 2.772, 0.0], [-7.841, 9.703, 0.0], [-3.921, 4.158, 0.0], [-3.921, 9.703, 0.0], [-7.841, 15.248, 0.0], [0.0, 4.158, 0.0], [-7.841, 11.089, 1.96], [-3.921, 5.545, 1.96], [-3.921, 11.089, 1.96], [-11.762, 11.089, 1.96], [0.0, 5.545, 1.96], [-5.881, 12.475, 1.96], [-1.96, 6.931, 1.96], [-5.881, 6.931, 1.96], [-9.802, 12.475, 1.96], [1.96, 6.931, 1.96], [-5.881, 13.861, 3.921], [-1.96, 8.317, 3.921], [-5.881, 8.317, 3.921], [1.96, 2.772, 3.921], [-1.96, 2.772, 3.921], [-7.841, 9.703, 3.921], [-3.921, 4.158, 3.921], [-3.921, 9.703, 3.921], [-7.841, 15.248, 3.921], [0.0, 4.158, 3.921], [-7.854, 11.075, 5.882], [-3.902, 5.565, 5.88], [-3.916, 11.085, 5.892], [-11.786, 11.075, 5.884], [-0.005, 5.551, 5.886], [-5.888, 12.456, 5.877], [-1.945, 6.964, 5.91], [-5.872, 6.934, 5.896], [-9.822, 12.453, 5.868], [1.953, 6.94, 5.89], [-7.858, 9.658, 7.823], [-7.884, 15.191, 7.82], [-3.912, 9.712, 7.87], [-0.009, 4.17, 7.853], [-3.883, 4.225, 7.869], [-1.918, 8.37, 7.885], [-9.849, 13.815, 7.835], [-1.961, 2.779, 7.861], [-5.913, 13.828, 7.843], [-5.874, 8.314, 7.873], [-9.862, 12.353, 9.745], [-7.888, 11.006, 9.789], [-7.904, 16.518, 9.807], [-3.845, 5.669, 9.816], [-3.946, 11.113, 9.83], [1.975, 6.917, 9.813], [0.008, 5.559, 9.828], [-5.946, 12.439, 9.808], [-5.886, 6.963, 9.873], [-1.887, 7.061, 9.901], [0.076, 4.16, 11.75], [-3.711, 4.389, 11.777], [-7.971, 15.125, 11.759], [-9.875, 13.591, 11.771], [-1.867, 2.699, 11.818], [-7.974, 9.728, 11.814], [-3.952, 9.933, 11.882], [-5.982, 13.702, 11.858], [-1.764, 8.469, 11.903], [-5.931, 8.218, 11.937], [0.325, 6.544, 13.627], [-3.238, 7.051, 13.715], [0.02, 0.503, 13.873], [-1.57, 5.76, 13.949], [2.01, 5.312, 13.947], [-10.038, 10.36, 14.062], [-5.025, 6.173, 14.139], [-4.499, 12.379, 14.117], [-8.112, 13.066, 14.077], [0.066, 2.553, 14.191], [0.391, 8.519, 14.248], [-6.524, 9.735, 14.31], [-3.129, 9.0, 14.397], [-1.628, 3.773, 14.617], [2.022, 3.297, 14.611], [-8.182, 11.031, 14.848], [-1.249, 9.764, 14.903], [-8.457, 8.848, 14.953], [-6.387, 11.913, 14.927], [-7.823, 15.023, 14.965], [-10.018, 12.315, 15.011], [0.192, 4.676, 15.02], [-3.344, 5.145, 15.064], [-2.927, 11.26, 15.057], [2.088, 7.206, 15.062], [-5.049, 8.188, 15.072], [-1.459, 7.63, 15.091], [-4.694, 10.428, 15.087], [2.063, 5.236, 16.386], [-8.162, 13.036, 16.357], [-10.078, 10.257, 16.386], [-4.63, 12.473, 16.412], [-5.041, 6.288, 16.447], [0.056, 2.496, 16.441], [-1.51, 5.75, 16.452], [0.461, 8.546, 16.486], [-6.612, 9.681, 16.498], [-3.088, 9.081, 16.575], [-10.043, 12.299, 17.275], [-8.057, 15.054, 17.192], [0.146, 4.545, 17.268], [2.105, 7.261, 17.305], [-1.437, 7.799, 17.314], [-4.981, 8.339, 17.313], [-3.406, 5.065, 17.316], [-3.037, 11.164, 17.313], [-6.547, 11.774, 17.233], [-8.487, 8.958, 17.304], [-6.474, 13.798, 18.033], [-8.45, 11.041, 18.051], [-0.137, 0.473, 18.029], [1.791, 3.234, 18.025], [-1.757, 3.787, 18.042], [-1.389, 9.882, 18.093], [0.187, 6.583, 18.073], [-3.345, 7.104, 18.102], [-6.892, 7.629, 18.078], [-4.919, 10.458, 18.048], [-10.087, 12.318, 19.527], [-8.093, 15.007, 19.42], [0.042, 4.463, 21.56], [2.046, 7.38, 19.53], [-1.434, 7.82, 19.48], [-4.954, 8.391, 19.483], [-3.467, 5.097, 19.546], [-3.106, 11.177, 19.549], [-6.594, 11.865, 19.376], [-8.668, 8.961, 19.557], [1.707, 3.324, 20.314], [-0.25, 0.436, 20.279], [0.201, 6.508, 20.329], [-1.779, 3.827, 20.327], [-1.448, 9.878, 20.344], [-5.068, 10.492, 20.318], [-3.345, 7.17, 20.364], [-6.909, 7.732, 20.308], [-6.552, 13.758, 20.378], [-8.427, 11.029, 20.35], [-10.358, 10.312, 21.154], [-8.521, 13.112, 21.232], [-0.147, 2.421, 21.069], [1.891, 5.361, 21.293], [-1.768, 5.854, 21.104], [-5.287, 6.433, 21.11], [0.281, 8.624, 21.029], [-3.444, 9.277, 21.158], [-6.907, 9.649, 21.276], [-4.805, 12.547, 21.129], [-6.656, 11.779, 21.492], [-1.629, 8.036, 21.664], [1.722, 3.27, 22.627], [-0.303, 0.483, 22.615], [0.137, 6.608, 22.585], [-1.928, 3.84, 22.557], [-1.512, 10.036, 22.578], [-5.022, 10.491, 22.609], [-3.484, 7.157, 22.616], [-6.99, 7.72, 22.624], [-6.584, 13.858, 22.641], [-8.577, 11.036, 22.628], [1.725, 5.314, 23.454], [-0.25, 2.594, 23.254], [0.1, 8.701, 23.241], [-1.801, 5.886, 23.336], [-5.354, 6.457, 23.366], [-4.973, 12.536, 23.399], [-3.397, 9.261, 23.33], [-6.933, 9.783, 23.423], [-10.437, 10.321, 23.436], [-8.461, 13.089, 23.452]]}, "structure_relaxed_in_r2scan": {"lattice_angstrom": [[3.921, 5.545, 0.0], [-11.762, 11.089, 0.0], [-2.862, -1.307, 40.268]], "species": ["H", "H", "H", "H", "H", "H", "H", "H", "H", "H", "H", "H", "H", "H", "H", "H", "H", "H", "H", "H", "H", "H", "H", "H", "H", "H", "H", "Er", "Er", "Er", "Er", "Er", "Er", "Er", "Er", "Er", "Er", "H", "H", "H", "Si", "Si", "Ge", "Si", "Ge", "Ge", "Ge", "Si", "Si", "Ge", "Ge", "Ge", "Si", "Si", "Ge", "Si", "Si", "Ge", "Ge", "Si", "Si", "Si", "Si", "Si", "Si", "Ge", "Ge", "Ge", "Ge", "Ge", "Si", "Si", "Si", "Si", "Si", "Ge", "Ge", "Ge", "Ge", "Ge", "Si", "Si", "Si", "Si", "Si", "Ge", "Ge", "Ge", "Ge", "Ge", "Si", "Si", "Si", "Si", "Si", "Ge", "Ge", "Ge", "Ge", "Ge", "Si", "Si", "Si", "Si", "Si", "Ge", "Ge", "Ge", "Ge", "Ge", "Si", "Si", "Si", "Si", "Si", "Ge", "Ge", "Ge", "Ge", "Ge", "Si", "Si", "Si", "Si", "Si", "Ge", "Ge", "Ge", "Ge", "Ge", "Si", "Si", "Si", "Si", "Si", "Ge", "Ge", "Ge", "Ge", "Ge", "Ge", "Ge", "Ge", "Ge", "Ge", "Si", "Si", "Si", "Si", "Si", "Ge", "Si", "Si", "Si", "Si", "Ge", "Si", "Ge", "Ge", "Ge", "Ge", "Ge", "Ge", "Si", "Si", "Ge", "Ge", "Si", "Si", "Si", "H", "H", "H", "Er", "Er", "Er", "Er", "Er", "Er", "Er", "Er", "Er", "Er", "H", "H", "H", "H", "H", "H", "H", "H", "H", "H", "H", "H", "H", "H", "H", "H", "H", "H", "H", "H", "H", "H", "H", "H", "H", "Er", "Er", "Er", "Er", "Er", "Er", "Er", "Er", "Er", "Er", "H", "H", "H", "H", "H", "H", "H", "H", "H", "H", "H", "H", "H", "H", "H", "H", "H", "H", "H", "H", "Er", "Er", "Er", "Er", "Er", "Er", "Er", "Er", "Er", "Er", "H", "H", "H", "H", "H", "H", "H", "H", "H", "H", "H", "H", "H", "H", "H", "H", "H", "H", "H", "H", "H", "H", "Er", "Er", "Er", "Er", "Er", "Er", "Er", "Er", "Er", "Er"], "cartesian_positions_angstrom": [[-10.942, 12.245, -21.717], [2.95, 5.832, -20.812], [-3.862, 11.035, -21.562], [0.764, 3.176, -16.436], [-2.797, 3.668, -16.402], [2.611, 5.813, -16.256], [-7.5, 13.706, -16.324], [-2.393, 9.805, -16.354], [-9.408, 10.84, -16.203], [-7.852, 7.564, -16.133], [-0.803, 6.494, -16.323], [-5.891, 10.318, -16.247], [-4.378, 7.049, -16.253], [-0.647, 1.917, -15.377], [-9.617, 12.806, -15.139], [-7.412, 16.043, -15.104], [-0.861, 4.461, -14.996], [-4.403, 5.101, -15.004], [-2.466, 7.657, -14.98], [1.091, 7.173, -14.945], [-6.114, 8.338, -14.9], [-4.046, 11.126, -14.884], [2.497, 3.893, -14.877], [-5.594, 14.45, -14.767], [-7.587, 11.597, -14.719], [-0.683, 8.521, -14.537], [-4.222, 9.019, -14.524], [-2.797, 3.82, -14.312], [0.643, 3.066, -14.276], [-7.596, 13.72, -14.198], [-2.31, 9.772, -14.172], [2.641, 5.895, -14.109], [-5.855, 10.278, -14.042], [-0.829, 6.538, -14.142], [-7.792, 7.501, -13.986], [-9.579, 10.984, -13.954], [-4.262, 6.996, -13.963], [-6.151, 6.23, -13.747], [-2.619, 5.74, -13.619], [0.54, 1.139, -13.446], [-1.86, 2.698, -11.94], [-9.594, 13.805, -11.884], [0.11, 4.381, -11.892], [-5.85, 13.664, -11.834], [-4.099, 4.187, -11.836], [-7.876, 9.726, -11.845], [-7.696, 15.335, -11.833], [-2.12, 8.216, -11.785], [-5.86, 8.346, -11.762], [-3.972, 9.894, -11.754], [2.018, 6.967, -9.874], [-9.745, 12.512, -9.848], [0.038, 5.59, -9.836], [-3.961, 5.486, -9.826], [-2.007, 6.884, -9.804], [-11.695, 11.113, -9.838], [-7.842, 11.049, -9.818], [-5.866, 6.962, -9.783], [-5.892, 12.447, -9.769], [-3.903, 11.128, -9.738], [-1.932, 2.791, -7.883], [-9.776, 13.883, -7.871], [-1.964, 8.282, -7.843], [-5.891, 13.857, -7.836], [-5.863, 8.33, -7.826], [0.028, 4.185, -7.875], [-7.821, 15.278, -7.86], [-3.929, 4.132, -7.852], [-7.842, 9.687, -7.845], [-3.897, 9.706, -7.818], [-7.843, 11.085, -5.888], [-3.919, 5.527, -5.888], [-3.912, 11.092, -5.87], [-11.753, 11.101, -5.888], [0.014, 5.545, -5.892], [-5.88, 12.474, -5.88], [-1.957, 6.917, -5.876], [-5.87, 6.932, -5.878], [-9.79, 12.494, -5.899], [1.972, 6.95, -5.905], [-5.881, 13.861, -3.921], [-1.96, 8.317, -3.921], [-5.881, 8.317, -3.921], [-9.802, 13.861, -3.921], [-1.96, 2.772, -3.921], [-7.841, 9.703, -3.921], [-3.921, 4.158, -3.921], [-3.921, 9.703, -3.921], [-7.841, 15.248, -3.921], [0.0, 4.158, -3.921], [-7.841, 11.089, -1.96], [-3.921, 5.545, -1.96], [-3.921, 11.089, -1.96], [0.0, 0.0, -1.96], [0.0, 5.545, -1.96], [-5.881, 12.475, -1.96], [-1.96, 6.931, -1.96], [-5.881, 6.931, -1.96], [-9.802, 12.475, -1.96], [1.96, 6.931, -1.96], [-5.881, 13.861, 0.0], [-1.96, 8.317, 0.0], [-5.881, 8.317, 0.0], [-9.802, 13.861, 0.0], [-1.96, 2.772, 0.0], [-7.841, 9.703, 0.0], [-3.921, 4.158, 0.0], [-3.921, 9.703, 0.0], [-7.841, 15.248, 0.0], [0.0, 4.158, 0.0], [-7.841, 11.089, 1.96], [-3.921, 5.545, 1.96], [-3.921, 11.089, 1.96], [-11.762, 11.089, 1.96], [0.0, 5.545, 1.96], [-5.881, 12.475, 1.96], [-1.96, 6.931, 1.96], [-5.881, 6.931, 1.96], [-9.802, 12.475, 1.96], [1.96, 6.931, 1.96], [-5.881, 13.861, 3.921], [-1.96, 8.317, 3.921], [-5.881, 8.317, 3.921], [1.96, 2.772, 3.921], [-1.96, 2.772, 3.921], [-7.841, 9.703, 3.921], [-3.921, 4.158, 3.921], [-3.921, 9.703, 3.921], [-7.841, 15.248, 3.921], [0.0, 4.158, 3.921], [-7.86, 11.066, 5.898], [-3.902, 5.555, 5.891], [-3.924, 11.072, 5.91], [-11.785, 11.063, 5.898], [-0.004, 5.542, 5.896], [-5.892, 12.457, 5.895], [-1.946, 6.961, 5.915], [-5.877, 6.927, 5.905], [-9.825, 12.456, 5.88], [1.955, 6.939, 5.898], [-7.863, 9.651, 7.85], [-7.884, 15.185, 7.848], [-3.922, 9.692, 7.894], [-0.009, 4.164, 7.872], [-3.887, 4.215, 7.884], [-1.92, 8.356, 7.898], [-9.848, 13.804, 7.858], [-1.96, 2.767, 7.878], [-5.916, 13.813, 7.878], [-5.886, 8.294, 7.893], [-9.87, 12.358, 9.787], [-7.897, 11.001, 9.82], [-7.902, 16.515, 9.83], [-3.848, 5.645, 9.84], [-3.961, 11.076, 9.871], [1.974, 6.92, 9.847], [0.012, 5.55, 9.848], [-5.954, 12.422, 9.858], [-5.904, 6.924, 9.894], [-1.894, 7.048, 9.922], [0.073, 4.189, 11.823], [-3.727, 4.389, 11.833], [-7.981, 15.147, 11.836], [-9.874, 13.594, 11.823], [-1.867, 2.684, 11.867], [-8.005, 9.723, 11.858], [-4.006, 9.903, 11.959], [-5.997, 13.695, 11.928], [-1.765, 8.435, 11.94], [-5.988, 8.173, 11.988], [0.316, 6.559, 13.788], [-3.212, 7.076, 13.719], [-0.003, 0.553, 13.969], [-1.567, 5.809, 14.048], [2.004, 5.364, 14.029], [-10.082, 10.41, 14.113], [-4.981, 6.238, 14.231], [-4.489, 12.408, 14.195], [-8.108, 13.14, 14.159], [0.059, 2.59, 14.217], [0.381, 8.541, 14.274], [-6.532, 9.785, 14.312], [-3.106, 9.008, 14.435], [-1.651, 3.796, 14.469], [1.989, 3.333, 14.45], [-8.205, 11.078, 14.789], [-1.251, 9.795, 14.589], [-8.456, 8.886, 14.954], [-6.381, 11.921, 14.934], [-7.881, 15.105, 15.023], [-10.014, 12.371, 15.037], [0.191, 4.644, 15.073], [-3.352, 5.123, 15.092], [-2.914, 11.227, 15.014], [2.1, 7.269, 15.089], [-5.058, 8.259, 15.096], [-1.455, 7.704, 15.123], [-4.708, 10.461, 15.098], [2.086, 5.26, 16.291], [-8.155, 13.068, 16.394], [-10.09, 10.309, 16.362], [-4.629, 12.486, 16.405], [-5.026, 6.328, 16.434], [0.07, 2.53, 16.446], [-1.486, 5.777, 16.392], [0.465, 8.567, 16.481], [-6.622, 9.75, 16.432], [-3.079, 9.118, 16.572], [-10.036, 12.324, 17.292], [-8.043, 15.099, 17.226], [0.178, 4.595, 17.282], [2.12, 7.259, 17.303], [-1.435, 7.814, 17.308], [-4.998, 8.361, 17.296], [-3.4, 5.112, 17.285], [-3.016, 11.2, 17.283], [-6.532, 11.778, 17.286], [-8.481, 8.958, 17.242], [-6.455, 13.808, 17.984], [-8.443, 11.047, 17.964], [-0.11, 0.515, 17.963], [1.81, 3.248, 17.959], [-1.727, 3.804, 17.956], [-1.374, 9.893, 17.988], [0.184, 6.629, 17.985], [-3.348, 7.137, 18.019], [-6.903, 7.639, 17.999], [-4.864, 10.472, 17.957], [-10.096, 12.316, 19.466], [-8.142, 15.066, 19.449], [0.028, 4.475, 21.833], [2.069, 7.365, 19.479], [-1.467, 7.863, 19.441], [-4.992, 8.407, 19.472], [-3.44, 5.094, 19.457], [-3.069, 11.191, 19.454], [-6.594, 11.818, 19.461], [-8.596, 8.967, 19.47], [1.743, 3.24, 20.244], [-0.22, 0.472, 20.223], [0.174, 6.598, 20.193], [-1.793, 3.831, 20.171], [-1.42, 9.918, 20.201], [-4.959, 10.461, 20.169], [-3.374, 7.155, 20.219], [-6.917, 7.707, 20.208], [-6.539, 13.835, 20.206], [-8.498, 11.04, 20.214], [-10.369, 10.309, 21.031], [-8.428, 13.085, 21.013], [-0.18, 2.482, 20.946], [1.839, 5.334, 21.008], [-1.73, 5.844, 20.932], [-5.285, 6.437, 20.952], [0.276, 8.657, 20.908], [-3.37, 9.233, 20.919], [-6.868, 9.727, 20.999], [-4.867, 12.547, 20.961], [-6.745, 11.796, 21.964], [-1.651, 7.993, 21.683], [1.747, 3.223, 22.482], [-0.304, 0.477, 22.462], [0.153, 6.629, 22.435], [-1.914, 3.796, 22.381], [-1.463, 10.0, 22.404], [-4.983, 10.469, 22.423], [-3.472, 7.152, 22.464], [-6.983, 7.74, 22.456], [-6.549, 13.876, 22.481], [-8.598, 11.001, 22.444], [1.717, 5.286, 23.188], [-0.253, 2.599, 23.074], [0.151, 8.696, 23.078], [-1.773, 5.844, 23.095], [-5.326, 6.411, 23.114], [-4.974, 12.519, 23.159], [-3.354, 9.246, 23.073], [-6.915, 9.835, 23.153], [-10.4, 10.298, 23.222], [-8.4, 13.044, 23.202]]}}], "run_times": ["structure search with the learned potential PET-MAD, 3 runs (159 to 288 atoms): 1,121 to 1,746 s each on 16 vCPUs (AMD EPYC, Intel Xeon).", "r²SCAN relaxation in our DFT code (280 atoms): 1,089 s on 60 vCPUs (AMD EPYC).", "r²SCAN single point in our DFT code (280 atoms): 838 s on 60 vCPUs (AMD EPYC)."]}